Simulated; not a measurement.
{"formula": "CaRhAuGa2", "space_group": "P4/nmm", "property": "relaxed structure and formation energy", "method": {"name": "r²SCAN", "program": "dft", "known_error": "On alloys and other crystals with few anions or none in our tests, it missed measured formation enthalpies by 0.05 eV per atom and volumes by 1.5% on average. Its competing phases and elements may have used any of our builds. Put on one zero, their energies agreed within 0.13 meV per atom in nine of ten, but about one magnetic run in fifty ended in another state."}, "notes": ["A learned potential took the relaxation's first steps, and DFT finished it. No distortion of lower symmetry was looked for, except any that an order of spins or orbitals brings, so the crystal may be unstable against one.", "The values with spin–orbit coupling rest on a further run, with no atom moved. All the others leave it out.", "The hull is built from a list of measured and predicted phases of these elements, in the same method. Most of those were relaxed by a learned potential and then loosely by DFT, which in a few left the potential's cell as it was.", "In our tests the cohesive energies of 22 transition metals missed by 0.4 eV per atom on average, and a compound carries its elements' errors in proportion.", "The states at the Fermi level are averaged over about 0.1 eV.", "A label such as Ga1 counts that element's sites, in the structure's order.", "The formation energy is relative to fcc Ca, fcc Rh, fcc Au and α-Ga.", "Our list of phases has no other structure of this formula, so none was compared."], "structure": {"origin_choice": 2, "cell": {"a": 4.453, "c": 9.72}, "sites": [["Ca", "2c", 0.25, 0.25, 0.251], ["Rh", "2c", 0.25, 0.25, 0.6117], ["Au", "2a", 0.75, 0.25, 0], ["Ga", "2b", 0.75, 0.25, 0.5], ["Ga", "2c", 0.25, 0.25, 0.8587]], "relaxed_in": "r²SCAN", "before_relaxation": {"source": "a calculated one from the Open Quantum Materials Database", "space_group": "P4/nmm", "origin_choice": 2, "cell": {"a": 4.462, "c": 9.958}, "sites": [["Ca", "2c", 0.25, 0.25, 0.254], ["Rh", "2c", 0.25, 0.25, 0.6154], ["Au", "2a", 0.75, 0.25, 0], ["Ga", "2b", 0.75, 0.25, 0.5], ["Ga", "2c", 0.25, 0.25, 0.8584]]}}, "values": {"formation_energy_eV_per_atom": -0.662, "energy_above_hull_meV_per_atom": 95, "cohesive_energy_eV_per_atom": 3.99, "band_gap_eV": 0.0, "states_at_fermi_level_per_eV_per_atom": 0.46, "unenhanced_sommerfeld_coefficient_mJ_per_K2_per_mol_of_atoms": 1.09, "density_g_per_cm3": 8.26, "volume_Å3_per_atom": 19.28, "magnetic_order": "none", "formation_energy_with_spin_orbit_eV_per_atom": -0.666, "band_gap_with_spin_orbit_eV": 0.0, "states_at_fermi_level_with_spin_orbit_per_eV_per_atom": 0.46, "dimensions_of_bonding": 3, "is_polar": false, "nearest_neighbours_Å": {"Rh–Ga": 2.4, "Au–Ga": 2.62, "Ca–Ga": 3.29}, "neighbours": {"Ca": "8 Ga (4 at 3.29 and 4 at 3.32 Å), 4 Au at 3.30 Å and 5 Rh (4 at 3.42 and 1 at 3.51 Å)", "Rh": "5 Ga (1 at 2.40 and 4 at 2.48 Å) and 5 Ca (4 at 3.42 and 1 at 3.51 Å)", "Au": "4 Ga at 2.62 Å, 4 Au at 3.15 Å and 4 Ca at 3.30 Å [distorted cuboctahedron]", "Ga1": "4 Rh at 2.48 Å, 4 Ga at 3.15 Å and 4 Ca at 3.29 Å", "Ga2": "1 Rh at 2.40 Å, 4 Au at 2.62 Å and 4 Ca at 3.32 Å"}, "shortest_distances_of_other_pairs_Å": {"Rh–Rh": 3.83}, "lowest_mixture_of_other_formulas": [{"formula": "CaAuGa", "space_group": "Imm2", "share_of_atoms": 0.6, "formation_energy_eV_per_atom": -0.776, "structure_is_by_analogy": true}, {"formula": "RhGa", "space_group": "Pm-3m", "share_of_atoms": 0.4, "formation_energy_eV_per_atom": -0.727, "structure_is_from": "the Materials Project"}], "energy_above_that_mixture_meV_per_atom": 95}, "notes_on_the_results": {"notes": ["The CaAuGa in the mixture lies 7 meV per atom below a measured form, which is in space group Pnma (COD 1510615).", "No lower state came from starting with parallel or opposed spins."]}, "run_times": {"relaxation_and_ground_state": ["The learned potential PET-MAD, first guess at the structure, which DFT may not use (10 atoms): 16 s on 4 vCPUs (AMD EPYC).", "r²SCAN single point, 8 runs (10 atoms): from 11 s (196 k-points, light settings) to 46 s (192 k-points, spin-polarised, light settings) on 4 vCPUs (Intel Xeon), summing to 3.2 min.", "r²SCAN single point, 4 runs (20 atoms, spin-polarised, light settings): from 14 s to 31 s (both of those: 98 k-points) on 16 vCPUs, summing to 83 s.", "r²SCAN relaxation (10 atoms, 196 k-points, 8 steps): 33 s on 4 vCPUs (Intel Xeon).", "r²SCAN single point with band energies (10 atoms, 256 k-points, bands at 126 k-points): 22 s on 16 vCPUs (Intel Xeon).", "r²SCAN single point with density of states (10 atoms, 147 k-points, 1,176-point k-mesh for the density of states): 7 s on 16 vCPUs (AMD EPYC).", "r²SCAN+SOC single point with density of states (10 atoms, 147 k-points, 1,176-point k-mesh for the density of states): 34 s on 16 vCPUs (Intel Xeon).", "Together these used 55 vCPU-minutes."]}}